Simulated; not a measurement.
{"formula": "LaSiP3", "space_group": "Pna2_1", "property": "relaxed structure and formation energy", "method": {"name": "r²SCAN", "program": "dft", "known_error": "On compounds other than oxides and halides in our tests, it missed measured formation enthalpies by 0.06 eV per atom and volumes by 1.6% on average. Its competing phases and elements may have used any of our builds. Put on one zero, their energies agreed within 0.13 meV per atom in nine of ten, but about one magnetic run in fifty ended in another state."}, "notes": ["A learned potential took the relaxation's first steps, and DFT finished it. No distortion of lower symmetry was looked for, except any that an order of spins or orbitals brings, so the crystal may be unstable against one.", "The hull is built from a list of measured and predicted phases of these elements, in the same method. Most of those were relaxed by a learned potential and then loosely by DFT, which in a few left the potential's cell as it was.", "A label such as La1 counts that element's sites, in the structure's order.", "The formation energy is relative to double hcp La, diamond Si and black P (measured enthalpies usually start from red P or else from white P, which lies higher).", "The relaxed crystal is itself among the listed phases, one from the Materials Project."], "values": {"formation_energy_eV_per_atom": -0.874, "energy_above_hull_meV_per_atom": 0, "cohesive_energy_eV_per_atom": 4.63, "band_gap_eV": 0.7, "gap_is_direct": false, "least_direct_gap_eV": 0.72, "density_g_per_cm3": 3.9, "volume_Å3_per_atom": 22.14, "magnetic_order": "none", "dimensions_of_bonding": 3, "is_polar": true, "nearest_neighbours_Å": {"Si–P": 2.19, "P–P": 2.25, "La–P": 2.98}, "neighbours": {"La1": "9 P at 3.01 to 3.35 Å", "La2": "9 P at 2.98 to 3.29 Å", "Si1 and Si2": "4 P at 2.19 to 2.26 Å [SiP₄ tetrahedron, angles 100 to 132°]", "P1 and P3": "1 Si at 2.19 Å and 4 La at 2.98 to 3.19 Å", "P2 and P4": "3 Si at 2.23 to 2.26 Å and 1 La at 3.05 to 3.15 Å", "P5 and P6": "2 P at 2.25 to 2.27 Å (106° apart) and 4 La at 2.99 to 3.35 Å"}, "shortest_distances_of_other_pairs_Å": {"Si–Si": 3.49, "La–Si": 3.74}, "lowest_mixture_of_other_formulas": [{"formula": "LaSi2P6", "space_group": "Cmc2_1", "share_of_atoms": 0.6, "formation_energy_eV_per_atom": -0.568, "structure_is_from": "the Materials Project"}, {"formula": "LaP", "space_group": "Fm-3m", "share_of_atoms": 0.267, "formation_energy_eV_per_atom": -1.823, "structure_is_from": "the Materials Project"}, {"formula": "SiP", "space_group": "Cmc2_1", "share_of_atoms": 0.133, "formation_energy_eV_per_atom": -0.182, "structure_is_from": "the Materials Project"}], "energy_above_that_mixture_meV_per_atom": -23}, "structure": {"cell": {"a": 5.991, "b": 25.537, "c": 5.79}, "sites": [["La", "4a", 0.0253, 0.0899, 0.001], ["La", "4a", 0.0263, 0.4004, 0.5], ["Si", "4a", 0.0519, 0.794, 0.0803], ["Si", "4a", 0.1181, 0.2905, 0.0771], ["P", "4a", 0.0188, 0.3712, 0.9983], ["P", "4a", 0.025, 0.7877, 0.4675], ["P", "4a", 0.0297, 0.1244, 0.4989], ["P", "4a", 0.096, 0.2824, 0.4649], ["P", "4a", 0.1794, 0.5025, 0.2], ["P", "4a", 0.1809, 0.5023, 0.8071]], "relaxed_in": "r²SCAN", "before_relaxation": {"source": "a calculated one from the Alexandria database", "space_group": "Pna2_1", "cell": {"a": 5.98, "b": 25.514, "c": 5.783}, "sites": [["La", "4a", 0.0255, 0.0895, 0], ["La", "4a", 0.0269, 0.401, 0.4991], ["Si", "4a", 0.052, 0.7945, 0.0802], ["Si", "4a", 0.119, 0.2908, 0.077], ["P", "4a", 0.0191, 0.3722, 0.9974], ["P", "4a", 0.0209, 0.7886, 0.4697], ["P", "4a", 0.0301, 0.1233, 0.4976], ["P", "4a", 0.0923, 0.2831, 0.4671], ["P", "4a", 0.1811, 0.5025, 0.2002], ["P", "4a", 0.1824, 0.5023, 0.8048]]}}, "notes_on_the_results": {"notes": ["Through its 9 P, each La shares faces with 4 La, edges with 4 La and 2 Si, and corners with 4 La and 3 Si. Through its 4 P, each Si shares edges with 2 La, and corners with 3 La and 6 Si (Si–P–Si 102 to 114°).", "Another structure of this formula, one from OQMD in space group P2_1/c, lies 5 meV per atom above the crystal, which counts as a tie, and has nearly the same volume.", "No moments survive from a start with parallel spins.", "The band gap is indirect, from a point near k = (0.36, 0, 0) to the zone-boundary point k = (0.5, 0, 0). At their nearest, the two edges' k-points lie 0.15 Å⁻¹ apart. The least direct gap lies at a point near k = (0.47, 0.08, 0.02). Here k is in the reciprocal axes of the conventional cell.", "At its size, the gap in r²SCAN is typically 20 to 40% too narrow, by our tests, and can be under half the real one."]}, "run_times": {"relaxation_and_ground_state": ["The learned potential PET-MAD, first guess at the structure, which DFT may not use (40 atoms): 13 s on 4 vCPUs (AMD EPYC).", "r²SCAN single point, 3 runs (40 atoms): from 23 s (50 k-points) to 36 s (96 k-points) on 16 vCPUs (AMD EPYC), summing to 89 s.", "r²SCAN relaxation (40 atoms, 24 k-points, 6 steps): 28 s on 16 vCPUs (AMD EPYC).", "r²SCAN single point with band energies, 4 runs (40 atoms, 30 k-points): from 19 s (bands at 6 k-points) to 67 s (bands at 43 k-points) on 16 vCPUs (AMD EPYC), summing to 2.9 min.", "Together these used 78 vCPU-minutes."]}}